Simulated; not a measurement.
{"formula": "CaNiCuAl", "space_group": "R3m", "property": "plasma frequency and Fermi velocity", "method": {"name": "r²SCAN", "program": "The DFT code and BoltzTraP2 26.3.1", "known_error": "In our tests on 28 metals, its plasma frequencies missed the measured ones by 13% in the median and were mostly too high, most of all in the magnets Fe and FeSn, at 1.7 and 2.6 times the measured."}, "notes": ["BoltzTraP2 interpolated the bands from 299 irreducible k-points. The sums over the Fermi surface are at 300 K, without spin–orbit coupling. The plasma frequency is Drude's, unscreened. All electrons are taken to have one mean free path λ, which isn't calculated. Correlations that make electrons heavier are left out."], "values": {"plasma_frequency_eV": 5.79, "rms_fermi_velocity_1e5_m_per_s": 6.77, "resistivity_times_mean_free_path_1e-16_ohm_m2": 10.8, "lowest_plasma_frequency_eV": 3.36, "highest_plasma_frequency_eV": 6.69, "resistivity_times_mean_free_path_along_best_axis_1e-16_ohm_m2": 8.31, "resistivity_times_mean_free_path_along_worst_axis_1e-16_ohm_m2": 26.0}, "structure": {"cell": {"a": 4.166, "c": 14.863}, "sites": [["Ca", "3a", 0, 0, 0], ["Ni", "3a", 0, 0, 0.188], ["Cu", "3a", 0, 0, 0.8093], ["Al", "3a", 0, 0, 0.506]], "relaxed_in": "r²SCAN", "starting_structure": "a calculated one from the Alexandria database"}, "ground_state": {"method": "r²SCAN", "program": "dft", "energy_above_hull_meV_per_atom": 70, "magnetic_order": "none"}, "notes_on_the_results": {"notes": ["The plasma frequency is 6.69 eV in the ab plane and 3.36 along c, with a root mean square of 5.79. On their own k-mesh, these sums have 0.52 states per eV and atom at the Fermi level.", "The resistivity times λ is 8.31 × 10⁻¹⁶ Ω m² in the ab plane and 26.0 along c, with a harmonic mean of 10.8."]}, "run_times": {"this_property": ["r²SCAN single point with band energies, 3 runs (4 atoms, 675 k-points): from 15 s (bands at 146 k-points) to 21 s (bands at 299 k-points) on 4 vCPUs (AMD EPYC), summing to 54 s.", "BoltzTraP2, band interpolation and Boltzmann transport, 2 runs (4 atoms): 6 s (3 bands, 146 irreducible k-points) and 9 s (4 bands, 299 irreducible k-points) on 4 vCPUs (AMD EPYC).", "Together these used 4.6 vCPU-minutes."]}}